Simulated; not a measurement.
{"property": "adsorption energy", "adsorbate": "WCl5", "adsorbate_name": "tungsten pentachloride", "adsorbate_formula": "Cl5W", "surface": "bare wurtzite ZnO(10-10)", "series": ["Adsorption of compounds of W on bare wurtzite ZnO(10-10), changing the ligands", "Adsorption of the compounds MCl5 on bare wurtzite ZnO(10-10), changing the central atom M", "Adsorption of WCl5 on the bare nonpolar faces of hexagonal semiconductors, changing the compound", "Adsorption of WCl5 on bare oxides, changing the oxide", "Adsorption of WCl5 on wurtzite ZnO(10-10), changing how the surface is ended"], "definition": "The energy of the slab with one adsorbate, less those of the relaxed clean slab and the free adsorbate, so that a negative one means binding. It has no zero-point, thermal or spin–orbit term.", "method": "Plane-wave PAW DFT, with a dipole correction and Gaussian smearing of 0.01 eV, extrapolated to none. r²SCAN+rVV10 relaxed the slabs at a cutoff of 570 eV with the Γ point. rev-vdW-DF2, RPBE-D3, HSE06-D3 and ωB97M-V are self-consistent single points on those structures, at 510 eV (570 for ωB97M-V). D3 is the dftd3 library's, with zero damping for RPBE and Becke–Johnson damping for HSE06. The free adsorbate is in a box, at Γ. The DFT code's cutoffs are the middle of a smooth edge, and its single points have its search for lower electronic states. Its runs with the adsorbate are spin-polarised, with the total moment held.", "slab": "The slab was cut from the bulk crystal, with 4 bilayers, of which the lowest 2 are held. Its back is bare and relaxed. Its cell has 64 Zn and 64 O, and one adsorbate on one side, which is 0.75 per nm².", "search": "The learned potential PET-MAD with D3 and another learned potential proposed poses from 208 starts and 48 further moves. DFT took a few steps in 10 trials, and went on to relax 4. The search was for the whole molecule, and didn't look for its reactions, whose products may lie much lower. Starts were put in contact, so a barrier may lie between the gas and a structure here.", "known_errors": "Against 25 measured energies of small molecules on bare MgO, TiO₂ and ZnO, r²SCAN+rVV10 passed our check. It missed them by 0.12 eV on average (20% of their mean), always binding too strongly, and changes between like cases by 0.08 eV (23%). The other methods' errors in the energies were 9% in rev-vdW-DF2, 17% in RPBE-D3, 24% in HSE06-D3 and 19% in ωB97M-V. None of those adsorbates had Cl or W, so this case counts as unchecked. In 76 adsorptions of molecules on silicon and, less often, its oxide and nitride, mostly weak ones, the mean differences from our values corrected to CCSD(T) were 8% (0.05 eV) for r²SCAN+rVV10, 10% for rev-vdW-DF2, 12% for ωB97M-V, 15% for RPBE-D3 and 17% for HSE06-D3. In 70 random cases, two searches that were at least as thorough as this one differed by over 0.05 eV in five (by up to 1.2 eV, or about 50%), and in a sixth only one of them found a minimum with the molecule whole. So a lower structure is missed in a few per cent or more. In 25 cases, 1.3 to 2 times the area moved the energy by 0.02 eV on average (1%), and 0.19 at most. In 27 cases on nine crystalline faces, a slab half as thick again moved it by 0.01 eV on average (1%) and 0.08 at most, but on rutile TiO₂(110) the thickness moved it by up to 0.3 eV (12%).", "adsorption_energy_eV": {"r²SCAN+rVV10": -3.77, "rev-vdW-DF2": -3.24, "RPBE-D3": -3.16, "HSE06-D3": -3.93, "ωB97M-V": -4.0}, "agreement": "The 5 functionals agree on the sign. They span 0.84 eV, or 22% of r²SCAN+rVV10's value.", "in_r²SCAN+rVV10": {"geometry": {"about": "A bond here is a distance within 0.4 Å of the sum of two covalent radii, or 0.3 Å with H.", "binding": "Its W is bonded to 2 O of the surface; 4 of its Cl are each bonded to 1 Zn of the surface. Within the slab 1 Zn–O bond opened and 1 Zn–O bond formed.", "bonds_to_the_surface": {"adsorbate W (which had bonds to 5 Cl) to surface O (which had bonds to 3 Zn)": {"ang": [1.88, 2.08], "bond_index_ICOBI": [1.14, 0.67]}, "adsorbate Cl (which had bonds to 1 W) to surface Zn (which had bonds to 3 O)": {"ang": [2.25, 2.28, 2.3, 2.33], "bond_index_ICOBI": [0.3, 0.25, 0.26, 0.24]}}, "height_of_its_lowest_W_over_the_outermost_O_ang": 1.55, "its_most_changed_bonds_free_and_adsorbed_ang": {"W–Cl": [[2.237, 2.582], [2.225, 2.523], [2.31, 2.607], [2.309, 2.497]]}, "largest_move_in_the_slab_but_for_H_ang": {"Zn": 1.19}, "shortest_distance_to_its_periodic_images_ang": 6.45}, "parts_of_the_energy_eV": {"straining_the_slab": 4.74, "straining_the_adsorbate": 4.59, "between_its_periodic_images_without_the_slab": 0.0, "joining_the_two_in_those_shapes": -13.1}, "rVV10's_term_within_the_whole_eV": -0.68, "bader_charges_e": {"net_on_the_adsorbate's_atoms": -0.26, "at_its_closest_bonds_before_and_after": {"adsorbate W (which had bonds to 5 Cl)": [2.25, 2.42], "surface O (which had bonds to 3 Zn)": [-1.24, -1.12], "adsorbate Cl (which had bonds to 1 W)": [-0.49, -0.55], "surface Zn (which had bonds to 3 O)": [1.25, 1.28]}}, "dipole_of_the_free_adsorbate_debye": 0.58, "shift_of_the_vacuum_level_on_adsorption_eV": 0.65, "moments_muB": {"free_adsorbate": 1.0, "clean_slab": 0.0, "slab_with_the_adsorbate": 1.0, "of_which_on_the_adsorbate_by_hirshfeld": 0.89}, "vibrations": {"about": "Harmonic and unscaled. The slab is fixed but for atoms bonded to the adsorbate (unless 6.5 or more times as heavy as their partner), so some modes are partly the slab's. The zero-point change is with all of it fixed. The adsorbed list has only modes with over 12% of their kinetic energy on the adsorbate, so it may lack the W–O stretching against the surface, in which mostly the slab's lighter atom moves. Modes against the surface are rough, and those under 100 cm⁻¹ aren't listed.", "free_per_cm": [420, 410, 390, 362, 335, 188, 169, 166, 143, 108], "adsorbed_per_cm": [391, 357, 330, 315, 298, 288, 277, 241, 231, 224, 216, 204, 192, 186, 177, 163, 159, 154, 149, 143, 131, 129, 116, 101], "change_of_zero_point_energy_on_adsorption_eV": 0.04}, "other_relaxed_structures": [{"binding": "Its W is bonded to 1 O of the surface; 3 of its Cl are each bonded to 1 Zn of the surface. Within the slab 1 Zn–O bond opened and 1 Zn–O bond formed.", "closest_bonds": ["adsorbate W (which had bonds to 5 Cl) to surface O (which had bonds to 3 Zn), 1.79 Å", "adsorbate Cl (which had bonds to 1 W) to surface Zn (which had bonds to 3 O), 2.31 Å"], "energy_from_the_same_zero_eV": -3.75}], "structure": {"about": "In Å, from the slab's nearest atom, with z along the outward normal.", "cell_ang": [[12.903, 0.0, 0.0], [0.0, 10.392, 0.0], [0.0, 0.0, 30.0]], "adsorbate": ["W 1.15 0.01 1.48", "Cl -0.56 -1.89 1.98", "Cl 2.72 -1.86 2.11", "Cl 2.85 1.79 1.92", "Cl -0.38 2.05 1.91", "Cl 0.99 0.09 3.79"], "nearest_atoms_of_the_slab": ["O 0.00 0.00 0.00", "O 2.50 -0.16 -0.10", "Zn -0.38 -3.08 0.09", "Zn 2.80 -2.19 -0.15", "Zn -0.36 3.29 -0.03", "Zn 2.85 3.11 0.00", "Zn 1.26 0.72 -1.36", "O -1.88 2.40 -0.97", "O 4.40 2.35 -0.98", "Zn 4.37 0.40 -0.78", "O 1.22 2.60 -1.04", "O -2.00 -2.88 -1.00", "Zn -1.87 0.43 -0.76", "O 1.23 -2.87 -1.00", "O 4.42 -2.79 -0.98", "O 2.87 4.98 -0.04", "O -0.38 5.23 -0.14", "Zn -3.55 -2.00 -0.35"]}}, "orbital_levels_from_the_vacuum_eV": {"about": "A thin slab's edges differ from a thick crystal's, and may be those of either face. An empty level within 1.2 eV of the vacuum is left out.", "r²SCAN+rVV10": {"clean_slab_over_the_whole_zone": {"highest_filled": -5.9, "lowest_empty": -4.64}, "free_adsorbate": {"highest_filled": -5.87, "lowest_empty": -5.34}, "with_the_adsorbate_on_the_mesh": {"highest_filled": -6.11, "lowest_empty": -5.34, "shares_of_those_on_the_adsorbate": [0.75, 0.75]}}, "HSE06": {"clean_slab_over_the_whole_zone": {"highest_filled": -6.7, "lowest_empty": -4.16}, "free_adsorbate": {"highest_filled": -6.64, "lowest_empty": -5.09}, "with_the_adsorbate_on_the_mesh": {"highest_filled": -6.84, "lowest_empty": -4.98, "shares_of_those_on_the_adsorbate": [0.76, 0.76]}}}, "runs_below": "They are those on the slab with its adsorbate, and any that ran out of memory. The references' had like inputs, and are left out with their warnings. The first steps were stopped after six on purpose, which the DFT code can call a failure.", "run_times": ["relaxations with a learned potential, and not DFT (134 atoms): 16 s on one shared H100.", "search for poses with the learned potential PET-MAD-S 1.6.0 and D3 (134 atoms): 994 s on 16 vCPUs (Intel Xeon).", "r²SCAN+rVV10 first steps from several poses in the DFT code, 3 runs (134 atoms): 294 to 3,335 s each on 8 vCPUs (AMD EPYC, Intel Xeon).", "r²SCAN+rVV10 relaxation, 2 runs (134 atoms): 155 to 342 s each on 8 vCPUs (AMD EPYC, Intel Xeon).", "run in the DFT code that needed more memory: 209 s on 8 vCPUs (Intel Xeon).", "r²SCAN+rVV10 forces at displaced structures, for vibrations, in the DFT code (134 atoms): 2,454 s on 16 vCPUs (AMD EPYC).", "r²SCAN+rVV10 single point, 2 runs (134 atoms): 175 to 1,319 s each on 8 vCPUs (AMD EPYC, Intel Xeon).", "rev-vdW-DF2 and RPBE single points (134 atoms): 299 s on 8 vCPUs (Intel Xeon).", "HSE06 single point (134 atoms): 1,168 s on 16 vCPUs (AMD EPYC).", "run in the DFT code that needed more memory: 3,815 s on 16 vCPUs (AMD EPYC).", "ωB97M-V single point (134 atoms): 2,099 s on 32 vCPUs (AMD EPYC)."]}